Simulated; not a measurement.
{"formula": "CaSn2P2", "space_group": "P6_3/mmc", "property": "relaxed structure and formation energy", "method": {"name": "r²SCAN+rVV10", "program": "dft", "known_error": "On layered crystals in our tests, it missed measured formation enthalpies by 0.08 eV per atom and volumes by 1.9% on average. Its competing phases and elements may have used any of our builds. Put on one zero, their energies agreed within 0.13 meV per atom in nine of ten, but about one magnetic run in fifty ended in another state."}, "notes": ["The values with spin–orbit coupling rest on a further run, with no atom moved. All the others leave it out.", "The hull is built from a list of measured and predicted phases of these elements, in the same method. Most of those were relaxed by a learned potential and then loosely by DFT, which in a few left the potential's cell as it was.", "The formation energy is relative to fcc Ca, grey Sn and black P (measured enthalpies usually start from red P or else from white P, which lies higher)."], "caution": "Some of these results are doubtful; see the notes after them.", "values": {"formation_energy_eV_per_atom": -0.554, "energy_above_hull_meV_per_atom": 58, "cohesive_energy_eV_per_atom": 3.8, "band_gap_eV": 0.56, "gap_is_direct": false, "least_direct_gap_eV": 1.42, "density_g_per_cm3": 3.93, "volume_Å3_per_atom": 28.67, "magnetic_order": "none", "formation_energy_with_spin_orbit_eV_per_atom": -0.549, "band_gap_with_spin_orbit_eV": 0.56, "least_direct_gap_with_spin_orbit_eV": 1.4, "dimensions_of_bonding": 2, "is_polar": false, "nearest_neighbours_Å": {"Sn–P": 2.67, "Ca–P": 2.91}, "neighbours": {"Ca": "6 P at 2.91 Å [CaP₆ octahedron, angles 85 to 95°]", "Sn": "3 P at 2.67 Å [SnP₃ trigonal pyramid]", "P": "3 Sn at 2.67 Å and 3 Ca at 2.91 Å"}, "shortest_distances_of_other_pairs_Å": {"Ca–Ca": 3.92, "Sn–Sn": 3.92, "Ca–Sn": 3.95}, "lowest_mixture_of_other_formulas": [{"formula": "Sn", "share_of_atoms": 0.4}, {"formula": "Ca5P8", "space_group": "C2/m", "share_of_atoms": 0.371, "formation_energy_eV_per_atom": -1.089, "structure_is_from": "the Materials Project"}, {"formula": "CaP3", "space_group": "P-1", "share_of_atoms": 0.229, "formation_energy_eV_per_atom": -0.766, "structure_is_from": "the Materials Project"}], "energy_above_that_mixture_meV_per_atom": 25}, "structure": {"cell": {"a": 3.918, "c": 21.569}, "sites": [["Ca", "2a", 0, 0, 0], ["Sn", "4f", "1/3", "2/3", 0.1502], ["P", "4f", "1/3", "2/3", 0.5846]], "relaxed_in": "r²SCAN+rVV10", "before_relaxation": {"source": "a calculated one, made by putting other elements into a structure from the Materials Project or the Crystallography Open Database and relaxing it with the learned potential PET-OMat", "space_group": "P6_3/mmc", "cell": {"a": 3.983, "c": 23.316}, "sites": [["Ca", "2a", 0, 0, 0], ["Sn", "4f", "1/3", "2/3", 0.1389], ["P", "4f", "1/3", "2/3", 0.5779]]}}, "notes_on_the_results": {"notes": ["DFT reaches this structure both by itself and after a learned potential has taken the relaxation's first steps. No distortion of lower symmetry was looked for, except any that an order of spins or orbitals brings, so the crystal may be unstable against one.", "With a gap as narrow as this crystal's, r²SCAN+rVV10 can put the wrong valley lowest, as it does in Ge.", "In a separate calculation of its elastic constants at 0 K, a strain lowered the structure's energy, so it came out mechanically unstable. These values are for it undistorted.", "Through its 6 P, Ca shares edges with 6 Ca and 6 Sn, and corners with 6 Sn. Through its 3 P, Sn shares edges with 3 Ca, and corners with 3 Ca and 6 Sn (Sn–P–Sn 94°).", "The strongest bonds, judged by their lengths, form layers, and the shortest contact between those is Sn–Sn at 4.30 Å.", "The crystal lies 58 meV per atom above another structure of this formula, one from Alexandria in space group R-3m. That structure has a formation energy of −0.613 eV per atom and 24.2 Å³ per atom, and is listed with 5 atoms in its primitive cell. On its own mesh of k-points, that structure's gap is zero in r²SCAN+rVV10.", "No moments survive from a start with parallel spins.", "The band gap is indirect, from Γ to a point near k = (0.38, 0, 0). The least direct gap lies at Γ. Here k is in the reciprocal axes of the conventional cell.", "At its size, the gap in r²SCAN+rVV10 is typically 20 to 40% too narrow, by our tests, and can be under half the real one."]}, "run_times": {"relaxation_and_ground_state": ["r²SCAN+rVV10 single point, 3 runs (10 atoms): from 8 s (98 k-points) to 14 s (72 k-points, spin-polarised) on 4 vCPUs (AMD EPYC), summing to 33 s.", "r²SCAN+rVV10 relaxation, 2 runs (10 atoms): 9 s (200 k-points, 2 steps) and 11 s (128 k-points, 7 steps) on 16 vCPUs (AMD EPYC).", "r²SCAN+rVV10 relaxation, 2 runs (10 atoms, 5 steps): 13 s (36 k-points) and 17 s (72 k-points) on 4 vCPUs (AMD EPYC).", "r²SCAN+rVV10 single point with band energies (10 atoms, 128 k-points, bands at 67 k-points): 12 s on 16 vCPUs (AMD EPYC).", "r²SCAN+rVV10 single point with band energies (10 atoms, 128 k-points, bands at 13 k-points): 9 s on 4 vCPUs (AMD EPYC).", "r²SCAN+rVV10+SOC single point with band energies (10 atoms, 98 k-points, bands at 10 k-points): 13 s on 16 vCPUs (AMD EPYC).", "Together these used 17 vCPU-minutes."]}}